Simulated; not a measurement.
{"formula": "YbRhGe", "space_group": "Pnma", "property": "relaxed structure and formation energy", "method": {"name": "r²SCAN", "program": "our DFT code", "known_error": "On alloys and other crystals with few anions or none in our tests, it missed measured formation enthalpies by 0.05 eV per atom and volumes by 1.5% on average. Its competing phases and elements may have used any of our builds. Put on one zero, their energies agreed within 0.13 meV per atom in nine of ten, but about one magnetic run in fifty ended in another state."}, "notes": ["A learned potential took the relaxation's first steps, and DFT finished it. No distortion of lower symmetry was looked for, except any that an order of spins or orbitals brings, so the crystal may be unstable against one.", "The hull is built from a list of measured and predicted phases of these elements, in the same method. Most of those were relaxed by a learned potential and then loosely by DFT, which in a few left the potential's cell as it was.", "In our tests the cohesive energies of 22 transition metals missed by 0.4 eV per atom on average, and a compound carries its elements' errors in proportion.", "The states at the Fermi level are averaged over about 0.1 eV.", "The formation energy is relative to fcc Yb, fcc Rh and diamond Ge.", "r²SCAN binds trivalent Yb too weakly, by about 0.6 eV for each Yb atom beyond its usual error, and divalent YbCl₂ by 0.4, in our tests against measurement. It also puts Yb's filled 4f levels too high, which narrows the gap of a compound of divalent Yb or closes it."], "values": {"formation_energy_eV_per_atom": -0.923, "energy_above_hull_meV_per_atom": 0, "cohesive_energy_eV_per_atom": 4.7, "band_gap_eV": 0.0, "states_at_fermi_level_per_eV_per_atom": 1.06, "unenhanced_sommerfeld_coefficient_mJ_per_K2_per_mol_of_atoms": 2.51, "density_g_per_cm3": 10.49, "volume_Å3_per_atom": 18.4, "magnetic_order": "none", "list_of_orders": [{"order": "no moments", "energy_meV_per_magnetic_atom": -1.8}, {"order": "spins opposed in half of the Yb–Yb pairs at 3.48 Å, half at 3.63 Å and 3/4 at 7.30 Å (0.3 μB on Yb)", "energy_meV_per_magnetic_atom": -1.5}, {"order": "spins opposed in half of the Yb–Yb pairs at 3.48 Å, none at 3.63 Å and none at 7.30 Å (0.3 μB on Yb)", "energy_meV_per_magnetic_atom": -1.5}, {"order": "spins opposed in half of the Yb–Yb pairs at 3.48 Å, all at 3.63 Å and half at 7.30 Å (0.3 μB on Yb)", "energy_meV_per_magnetic_atom": -1.4}, {"order": "parallel spins (0.2 μB on Yb)", "energy_meV_per_magnetic_atom": 0}, {"order": "spins opposed in all of the Yb–Yb pairs at 3.48 Å, half at 3.63 Å and 3/4 at 7.30 Å (0.2 μB on Yb)", "energy_meV_per_magnetic_atom": 0.1}], "formation_energy_with_spin_orbit_eV_per_atom": -0.947, "band_gap_with_spin_orbit_eV": 0.0, "states_at_fermi_level_with_spin_orbit_per_eV_per_atom": null, "dimensions_of_bonding": 3, "is_polar": false, "nearest_neighbours_Å": {"Rh–Ge": 2.51, "Yb–Rh": 2.97}, "neighbours": {"Yb": "6 Rh at 2.97 to 3.38 Å, 6 Ge (3 at 2.99, 2 at 3.05 and 1 at 3.38 Å) and 4 Yb (2 at 3.48 and 2 at 3.63 Å)", "Rh": "4 Ge (1 at 2.51, 2 at 2.53 and 1 at 2.58 Å), 6 Yb at 2.97 to 3.38 Å and 2 Rh at 3.18 Å", "Ge": "4 Rh (1 at 2.51, 2 at 2.53 and 1 at 2.58 Å) and 5 Yb (3 at 2.99 and 2 at 3.05 Å) [1 more Yb at 3.38 Å]"}, "shortest_distances_of_other_pairs_Å": {"Ge–Ge": 3.91}, "lowest_mixture_of_other_formulas": [{"formula": "Yb3Rh2Ge2", "space_group": "Pbcm", "share_of_atoms": 0.583, "formation_energy_eV_per_atom": -0.917, "structure_is_by_analogy": true}, {"formula": "YbRh2Ge2", "space_group": "I4/mmm", "share_of_atoms": 0.417, "formation_energy_eV_per_atom": -0.907, "structure_is_from": "the Materials Project"}], "energy_above_that_mixture_meV_per_atom": -10}, "structure": {"cell": {"a": 7.027, "b": 4.304, "c": 7.299}, "sites": [["Yb", "4c", -0.0002, 0.25, 0.1876], ["Rh", "4c", 0.3485, 0.25, 0.9327], ["Ge", "4c", 0.204, 0.25, 0.6071]], "relaxed_in": "r²SCAN", "before_relaxation": {"source": "a calculated one from the Materials Project", "space_group": "Pnma", "cell": {"a": 7.202, "b": 4.399, "c": 7.102}, "sites": [["Yb", "4c", 0.0088, 0.25, 0.1871], ["Rh", "4c", 0.3533, 0.25, 0.9305], ["Ge", "4c", 0.2001, 0.25, 0.6072]]}}, "measured": ["The measured magnetic order is antiferromagnetic, at low temperature (quoted by Nikiforov et al., arXiv:1806.10323, 2018).", "The measured Néel temperature is 7 K (quoted by Nikiforov et al., arXiv:1806.10323, 2018).", "A real order can be non-collinear, or repeat over a longer distance than any of the few arrangements that are calculated."], "notes_on_the_results": {"notes": ["The values with spin–orbit coupling rest on a further run, with no atom moved. All the others leave it out. In our tests on six compounds, our DFT code and VASP differed by 0.01 eV per atom on average in the coupling's effect on the formation energy. The states vary steeply with energy near the Fermi level, so their average can be far from the density at that level itself.", "Learned potentials relaxed some other structures of this formula and put them higher, and DFT didn't calculate them. The nearest is in space group P-62m, and is estimated to lie about 110 meV per atom higher.", "The relaxed crystal is itself among the listed phases, one from the Materials Project, and the Materials Project or the COD lists a sample in its space group.", "This is the lowest state found from 14 collinear starts. The list's distances and energies, per Yb, are from rougher runs with fewer k-points, on the structure relaxed from parallel spins. With the full k-points, and relaxed only where that promised a gain, this state lies 1.1 meV per Yb below parallel spins. Relaxing this order promised next to no gain, so its structure is the one to which the parallel start relaxed. The list leaves out further states, from −0.7 up."]}, "run_times": {"relaxation_and_ground_state": ["Our DFT code, r²SCAN single point, 8 runs (12 atoms): from 16 s (160 k-points, light settings) to 87 s (160 k-points, spin-polarised, light settings) on 4 vCPUs (AMD EPYC), summing to 6.4 min.", "Our DFT code, r²SCAN single point, 23 runs (spin-polarised): from 12 s (12 atoms, 160 k-points, light settings) to 2.3 min (24 atoms, 192 k-points) on 16 vCPUs (AMD EPYC), summing to 19 min.", "Our DFT code, r²SCAN relaxation, 3 runs (spin-polarised): from 34 s (12 atoms, 160 k-points, 8 steps) to 2.6 min (24 atoms, 192 k-points, 4 steps) on 16 vCPUs (AMD EPYC), summing to 5.5 min.", "Our DFT code, r²SCAN single point, 2 runs (12 atoms, spin-polarised, light settings): 2.0 min (144 k-points) and 2.0 min (160 k-points) on 4 vCPUs (AMD EPYC).", "Our DFT code, r²SCAN single point, 4 runs (12 atoms, spin-polarised): from 42 s (192 k-points, light settings) to 2.5 min (384 k-points) on 16 vCPUs (AMD EPYC), summing to 5.5 min.", "Our DFT code, r²SCAN single point, 2 runs (12 atoms, 384 k-points, spin-polarised): 13 to 16 min each on 32 vCPUs (AMD EPYC).", "Our DFT code, r²SCAN single point, with its SCF unconverged, 2 runs (12 atoms, 384 k-points, spin-polarised): 9.4 to 13 min each on 16 vCPUs (AMD EPYC).", "Our DFT code, r²SCAN single point with band energies (12 atoms, 192 k-points, bands at 198 k-points): 23 s on 16 vCPUs (AMD EPYC).", "Our DFT code, r²SCAN single point with density of states (12 atoms, 108 k-points, 864-point k-mesh for the density of states): 24 s on 16 vCPUs (AMD EPYC).", "Our DFT code, r²SCAN+SOC single point with density of states (12 atoms, 108 k-points, 864-point k-mesh for the density of states): 47 s on 16 vCPUs (AMD EPYC).", "Together these used 31 vCPU-hours."]}}